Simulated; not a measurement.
{"formula": "Cu3SbSe3", "space_group": "Pnma", "property": "point defect", "of": {"defect": "Sb on Cu's site", "site": ["Cu", "4c", 0.209, 0.25, 0.0532]}, "method": {"name": "HSE06 supercell at one k-point, with the atoms held where r²SCAN left them after a search in PBEsol, and corrected for its size", "program": "VASP 6.6.1, with our DFT code for the band gap and the permittivities, and pydefect 0.10.1 for the correction"}, "notes": ["Only the nearest neighbours are listed, so longer bonds may be left out.", "The remaining notes are on the crystal's structure and ground state.", "r²SCAN puts Cu's and Ag's filled d levels too high, so such a compound's gap is typically 0.6 to 1.1 eV too narrow, and can close."], "caution": "Some of these results are doubtful; see the notes after them.", "values": {"host_band_gap_eV": 1.32, "stable_charges": [2, 0, -1], "further_charges_may_be_stable": true, "transition_levels": [{"charges": "+2/0", "above_valence_band_eV": 0.5, "below_conduction_band_eV": 0.82}, {"charges": "0/-1", "above_valence_band_eV": 1.03, "below_conduction_band_eV": 0.29}]}, "structure": {"cell": {"a": 8.017, "b": 10.604, "c": 6.829}, "sites": [["Cu", "4c", 0.209, 0.25, 0.0532], ["Cu", "8d", 0.1034, 0.0508, 0.2269], ["Sb", "4c", 0.2472, 0.25, 0.6165], ["Se", "4c", 0.0089, 0.25, 0.3555], ["Se", "8d", 0.1576, 0.0598, 0.8449]], "relaxed_in": "r²SCAN", "starting_structure": "a measured one from the Crystallography Open Database"}, "ground_state": {"method": "r²SCAN", "program": "our DFT code", "energy_above_hull_meV_per_atom": 31, "magnetic_order": "none"}, "notes_on_the_results": {"notes": ["Charges from +4 to −4 were calculated, in a supercell of 56 atoms whose images lie 10.5 Å apart. There, at one mean-value k-point, away from Γ, VASP relaxed 37 defect structures with PBEsol, and then, with r²SCAN, the best at each charge that the defect held. A relaxation stops, often at its first step in the second functional, once it is predicted to gain under 4 meV more in the first or 8 meV in the second, and that gain is counted. One that runs out of steps may have up to 50 meV left. The size correction (after Kumagai and Oba) uses a static permittivity of 12.2 to 18.9 by axis. Of two sites it is on the one that is lowest at a charge of +4, by 0.33 eV in PBEsol. Its other charges were started only there, and on another site its levels may differ.", "VASP then ran HSE06 on seven of the defect's structures and on the perfect cell, with the atoms held. Those are the states that were stable in r²SCAN or might become so, and the hybrid hasn't tested any other charge. The valence-band top is the perfect cell's highest level, moved by r²SCAN's step from its k-point to the true top, and the gap of 1.3 eV is HSE06's by our DFT code. These values leave out spin–orbit coupling, which narrows the ground state's gap by 0.03 eV.", "As the Fermi level rises through the gap, the defect's charge goes from +2 to 0, then −1. (+2/0) lies 0.50 eV above the valence-band top and 0.82 eV below the conduction-band bottom. It takes more than one electron at once, but there the charge +1 lies 0.05 eV higher, so near that a negative U isn't shown. (0/−1) lies 1.03 eV above the valence-band top and 0.29 eV below the conduction-band bottom.", "Counting from the valence-band top, the study from r²SCAN's energies, in the same gap, has (+2/0) at 0.55 eV; (0/−1) at 0.99 eV; (−1/−2) at 1.29 eV.", "At a charge of +2, it has 4 Se at 2.69 to 3.17 Å and 2 Cu at 2.81 to 2.90 Å, where Cu had 4 Se at 2.48 to 2.61 Å, 2 Cu at 2.57 Å and 1 Sb at 3.00 Å (of which 1 Sb is now 3.76 Å away), and 3 Cu atoms have moved 0.7 to 0.8 Å off their sites. At a charge of 0, it has 1 Se at 2.58 Å, 2 Cu at 2.70 Å and 1 Sb at 2.91 Å, where Cu had 4 Se at 2.48 to 2.61 Å, 2 Cu at 2.57 Å and 1 Sb at 3.00 Å (of which 3 Se are now 3.16 to 3.23 Å away), and lies 1.0 Å off the site, and one Se atom has moved 1.1 Å away from the defect's site. At a charge of −1, with one unpaired electron and 31% of the atoms' spin on one Sb, it has 1 Se at 2.62 Å, 3 Cu at 2.70 to 2.81 Å and 1 Sb at 2.96 Å, where Cu had 4 Se at 2.48 to 2.61 Å, 2 Cu at 2.57 Å and 1 Sb at 3.00 Å (of which 3 Se are now 3.27 to 3.46 Å away), and lies 1.3 Å off the site, and one Se atom has moved 1.3 Å away from the defect's site.", "At a charge of −4 at least one starting structure didn't settle, or rearranged the whole cell, and is left out."], "on_the_method": {"known_error": "This sort of defect wasn't checked systematically, but donors' levels deeper than 0.1 eV were 0.3 eV from measured ones on average, and anion vacancies' 0.5 eV."}}, "run_times": {"this_property": ["Our DFT code, HSE06 single point with band energies (28 atoms, 36 k-points, bands at 4 k-points): 9.9 min on 32 vCPUs (AMD EPYC).", "Our DFT code, r²SCAN single point with band energies (28 atoms, 54 k-points, bands at 4 k-points): 16 s on 16 vCPUs (AMD EPYC).", "Our DFT code, r²SCAN DFPT Γ-point phonons, permittivity and Born charges with their ground state (28 atoms, 54 k-points, further k-points of its own for the field's response): 7.7 min on 16 vCPUs (AMD EPYC).", "pydefect, finite-size charge corrections, 44 runs: 2 to 4 s each on 4 vCPUs, summing to 1.7 min.", "Its runs, timed or not, include those on the perfect crystal, and the semilocal search for the defect's structures."]}}